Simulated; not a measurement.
{"formula": "La4RhSe3", "space_group": "Cmmm", "property": "electric field gradients and quadrupole couplings", "method": {"name": "r²SCAN+rVV10", "program": "dft", "known_error": "In our tests on 74 crystals, 83 quadrupole couplings of various elements lay typically 10% from the measured ones, and within 25% four times in five, though small ones can be far off."}, "notes": ["The gradients are for atoms at rest. Vzz is the tensor's principal value of largest size. A coupling is the size of eQVzz/h, for the isotope's tabulated quadrupole moment Q (Stone, IAEA, INDC(NDS)-0833, 2021). A site's number counts its element's sites in the structure's order."], "caution": "Some of these results are doubtful; see the notes after them.", "structure": {"cell": {"a": 8.654, "b": 12.368, "c": 4.199}, "sites": [["La", "4g", 0.2762, 0, 0], ["La", "4j", 0, 0.2497, 0.5], ["Rh", "2c", 0.5, 0, 0.5], ["Se", "2d", 0, 0, 0.5], ["Se", "4e", 0.25, 0.25, 0]], "relaxed_in": "r²SCAN+rVV10", "starting_structure": "a calculated one from the Alexandria database"}, "values": {"sites": {"La1": {"Vzz_1e21_V_per_m2": -2.81, "asymmetry": 0.73, "Vzz_axis": "along b (towards a neighbouring Se)", "isotope": "139La", "quadrupole_coupling_size_MHz": 14.0, "highest_NQR_line_MHz": 2.82}, "La2": {"Vzz_1e21_V_per_m2": -2.68, "asymmetry": 0.45, "Vzz_axis": "along b (along its bonds to Rh and Se)", "isotope": "139La", "quadrupole_coupling_size_MHz": 13.4, "highest_NQR_line_MHz": 2.8}, "Rh": {"Vzz_1e21_V_per_m2": -16.4, "asymmetry": 0.16}, "Se1": {"Vzz_1e21_V_per_m2": 0.92, "asymmetry": 0.6}, "Se2": {"Vzz_1e21_V_per_m2": 1.83, "asymmetry": 0.02}}}, "ground_state": {"method": "r²SCAN+rVV10", "program": "dft", "energy_above_hull_meV_per_atom": 44, "magnetic_order": "none"}, "notes_on_the_results": {"notes": ["At Rh, Se1 and Se2, a coarser mesh of k-points may change the gradient by up to a quarter, or by 0.04 × 10²¹ V/m² where it is small."]}, "run_times": {"this_property": ["r²SCAN+rVV10 single point with electric field gradients, 2 runs (8 atoms): 16 s (864 k-points) and 30 s (1,920 k-points) on 16 vCPUs (AMD EPYC)."]}}